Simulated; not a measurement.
{"formula": "K2BiF5", "space_group": "Pnma", "property": "refractive index and optical absorption", "method": {"name": "r²SCAN by independent particles, moved to HSE06's gap, without excitons, local fields, phonons or spin–orbit coupling", "program": "dft", "known_error": "In our tests on 54 crystals with direct gaps over 1.2 eV, it missed the refractive index measured below the gap by 3% on average, while Abbe numbers were about a quarter too high, and absorption near the edge was often only half the measured."}, "notes": ["If p, d or f levels of Bi form a band edge, spin–orbit coupling mixes them, which can brighten a weak or forbidden transition, though not one that parity forbids, and can shrink the spread between polarisations.", "The onsets share the error of HSE06's gap. In our tests on 56 compounds of Tl, Pb or Bi, HSE06 without spin–orbit coupling missed the measured gap by 0.5 eV on average, and was usually too wide.", "The remaining notes are on the crystal's structure and ground state.", "Without spin–orbit coupling, the gap in r²SCAN of a compound of Pb, Bi or Po can be far wider than the real one, as it is in PbTe and Bi₂Te₃.", "With spin–orbit coupling a gap in r²SCAN is usually too narrow, so it needn't be nearer the real one than the gap without."], "caution": "Some of these results are doubtful; see the notes after them.", "values": {"refractive_index_at_long_wavelengths": 1.56, "electronic_permittivity": 2.44, "refractive_index_at_589_nm": 1.58, "refractive_index_at_589_nm_by_polarisation": {"along a": 1.57, "along b": 1.58, "along c": 1.59}, "birefringence_at_long_wavelengths": 0.016, "birefringence_at_589_nm": 0.017, "abbe_number": 48, "onset_of_direct_absorption_at_1_per_μm_eV": 6.51, "onset_above_band_gap_eV": 0.32, "onset_of_direct_absorption_at_10_per_μm_eV": 6.74, "direct_absorption_at_589_nm_per_μm": 0, "efficiency_of_an_ideal_solar_cell_0.5_μm_thick_by_direct_absorption_percent": 0.0}, "structure": {"cell": {"a": 11.195, "b": 7.514, "c": 6.617}, "sites": [["K", "8d", 0.1689, 0.0022, 0.0078], ["Bi", "4c", 0.044, 0.25, 0.5682], ["F", "4c", 0.1713, 0.25, 0.3143], ["F", "4c", 0.2189, 0.25, 0.7256], ["F", "4c", 0.4933, 0.25, 0.5967], ["F", "8d", 0.0951, 0.5414, 0.6176]], "relaxed_in": "r²SCAN", "starting_structure": "a calculated one from the Materials Project"}, "ground_state": {"method": "r²SCAN", "program": "dft", "energy_above_hull_meV_per_atom": 0, "magnetic_order": "none"}, "notes_on_the_results": {"notes": ["Every transition is moved up by 0.90 eV, which makes the least direct gap 6.19 eV, as in HSE06. That is also its band gap.", "The transition across r²SCAN's least direct gap, at Γ, is forbidden or nearly so: its Kane energy 2|p|²/m is under 0.01 eV. The first transition at that point whose mean Kane energy is 1 eV or more lies 0.52 eV higher.", "Direct absorption that is under 1 per μm, but can still matter in a thick piece, begins at the least direct gap of 6.19 eV.", "Some polarisation reaches 1 per μm at 6.41 eV, and at 6.84 eV all of them do, a spread of 0.43 eV. By axis, it is first reached at 6.60 eV along a, 6.41 eV along b and 6.84 eV along c.", "Up to 13 eV, the mean ε₂, smoothed by 0.1 eV, has peaks of 3.9 at 7.1 eV and 3.1 at 9.3 eV.", "Spin–orbit coupling, which is left out, narrows the least direct gap by 0.69 eV, and may move the onsets by as much.", "The remaining notes are on the crystal's structure and ground state.", "Learned potentials relaxed some other structures of this formula and put them higher, and DFT didn't calculate them, so one may still be lower.", "The ground state's band edges weren't searched for again with spin–orbit coupling, so its gap with that may be too wide."]}, "run_times": {"this_property": ["HSE06 single point with band energies (32 atoms, 12 k-points, bands at 6 k-points): 37 s on 16 vCPUs (AMD EPYC).", "r²SCAN single point with independent-particle optics (32 atoms, 36 k-points, 18-point k-mesh for the optics, 247 bands, k·p interpolation between the k-points): 1.8 min on 4 vCPUs (AMD EPYC).", "r²SCAN single point with independent-particle optics (32 atoms, 36 k-points, 1 k-point for the optics, 67 empty bands): 49 s on 4 vCPUs (AMD EPYC).", "Together these used 20 vCPU-minutes."]}}